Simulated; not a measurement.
{"series": "The ions of ZrCp₄₋ₙClₙ, in the gas", "what_changes": "the number of Cp ligands that Cl replaces, n", "about": "These values are gathered from the members' own records, and the series may have further members that aren't given here. A pair of members is compared in the methods that have both. The methods disagree on it if two put it in opposite orders, each by more than any stated margin, and it's otherwise too close to tell if one is within that margin. Signs are counted likewise. A percentage is null where the mean size is within the margin. Agreement between methods doesn't show that they're right.", "quantities": [{"quantity": "the vertical ionisation energy, in eV", "methods_and_checks": ["Single points in PySCF, in a triple-zeta basis with diffuse functions (quadruple zeta for CCSD(T)), on ωB97X-D3(BJ) structures, with a shared spin–orbit shift and, unless the value is vertical, zero-point energy. A member may never have been made. The check that follows covers only the members that are marked as within it. On 24 measured vertical ionisation energies of transition metals' compounds (d⁰ and d¹⁰ halides and oxides, metallocenes and two carbonyls), ωB97M-V is off by a mean of 0.22 eV (2.3%), which passes the limit of 5% that was set beforehand, as do its trends."], "members": [{"member": "ZrCp2Cl2", "ωB97M-V": 8.77, "PBE0-D3(BJ)": 8.43, "r²SCAN-D4": 8.24, "B2GP-PLYP-D3(BJ)": 8.58}, {"member": "ZrCpCl3", "ωB97M-V": 9.82, "PBE0-D3(BJ)": 9.6, "r²SCAN-D4": 9.4, "B2GP-PLYP-D3(BJ)": 9.79}, {"member": "ZrCl4", "note": "It's within the check.", "ωB97M-V": 11.99, "PBE0-D3(BJ)": 11.48, "r²SCAN-D4": 11.17, "B2GP-PLYP-D3(BJ)": 11.8, "CCSD(T)": 12.01}], "agreement": {"margin": 0.05, "all methods": {"on_each_member's_sign": {"agree": 3, "disagree": 0}, "on_each_pair's_order": {"agree": 3, "disagree": 0}}, "PBE0-D3(BJ) against ωB97M-V": {"on_each_member's_sign": {"agree": 3, "disagree": 0}, "on_each_pair's_order": {"agree": 3, "disagree": 0}, "mean_difference": -0.357, "mean_absolute_difference_as_percent_of_the_mean_size": 3.5, "mean_absolute_difference_in_changes_between_members_as_percent_of_their_mean_size": 9.0}, "r²SCAN-D4 against ωB97M-V": {"on_each_member's_sign": {"agree": 3, "disagree": 0}, "on_each_pair's_order": {"agree": 3, "disagree": 0}, "mean_difference": -0.59, "mean_absolute_difference_as_percent_of_the_mean_size": 5.8, "mean_absolute_difference_in_changes_between_members_as_percent_of_their_mean_size": 12.4}, "B2GP-PLYP-D3(BJ) against ωB97M-V": {"on_each_member's_sign": {"agree": 3, "disagree": 0}, "on_each_pair's_order": {"agree": 3, "disagree": 0}, "mean_difference": -0.137, "mean_absolute_difference_as_percent_of_the_mean_size": 1.3, "mean_absolute_difference_in_changes_between_members_as_percent_of_their_mean_size": 5.0}}}, {"quantity": "the adiabatic ionisation energy, in eV", "methods_and_checks": ["Single points in PySCF, in a triple-zeta basis with diffuse functions (quadruple zeta for CCSD(T)), on ωB97X-D3(BJ) structures, with a shared spin–orbit shift and, unless the value is vertical, zero-point energy. A member may never have been made. Each ion has the lowest form that any start reached. Other isomers weren't searched for, and may lie lower. The check that follows covers only the members that are marked as within it. On 23 measured adiabatic ionisation energies of transition metals' compounds (small oxides, carbonyls, Cp compounds and three monofluorides), ωB97M-V is off by a mean of 0.22 eV (2.9%), which passes the limit of 5% that was set beforehand, as do its trends."], "members": [{"member": "ZrCp2Cl2", "ωB97M-V": 8.46, "PBE0-D3(BJ)": 8.19, "r²SCAN-D4": 8.03, "B2GP-PLYP-D3(BJ)": 8.35}, {"member": "ZrCpCl3", "ωB97M-V": 9.32, "PBE0-D3(BJ)": 9.2, "r²SCAN-D4": 9.05, "B2GP-PLYP-D3(BJ)": 9.34}, {"member": "ZrCl4", "ωB97M-V": 11.3, "PBE0-D3(BJ)": 11.11, "r²SCAN-D4": 11.08, "B2GP-PLYP-D3(BJ)": 11.29, "CCSD(T)": 11.4}], "agreement": {"margin": 0.05, "all methods": {"on_each_member's_sign": {"agree": 3, "disagree": 0}, "on_each_pair's_order": {"agree": 3, "disagree": 0}}, "PBE0-D3(BJ) against ωB97M-V": {"on_each_member's_sign": {"agree": 3, "disagree": 0}, "on_each_pair's_order": {"agree": 3, "disagree": 0}, "mean_difference": -0.193, "mean_absolute_difference_as_percent_of_the_mean_size": 2.0, "mean_absolute_difference_in_changes_between_members_as_percent_of_their_mean_size": 5.3}, "r²SCAN-D4 against ωB97M-V": {"on_each_member's_sign": {"agree": 3, "disagree": 0}, "on_each_pair's_order": {"agree": 3, "disagree": 0}, "mean_difference": -0.307, "mean_absolute_difference_as_percent_of_the_mean_size": 3.2, "mean_absolute_difference_in_changes_between_members_as_percent_of_their_mean_size": 7.4}, "B2GP-PLYP-D3(BJ) against ωB97M-V": {"on_each_member's_sign": {"agree": 3, "disagree": 0}, "on_each_pair's_order": {"agree": 3, "disagree": 0}, "mean_difference": -0.0333, "mean_absolute_difference_as_percent_of_the_mean_size": 0.5, "mean_absolute_difference_in_changes_between_members_as_percent_of_their_mean_size": 4.6}}}, {"quantity": "the adiabatic electron affinity, in eV", "methods_and_checks": ["Single points in PySCF, in a triple-zeta basis with diffuse functions (quadruple zeta for CCSD(T)), on ωB97X-D3(BJ) structures, with a shared spin–orbit shift and, unless the value is vertical, zero-point energy. A member may never have been made. Each ion has the lowest form that any start reached. Other isomers weren't searched for, and may lie lower. The check that follows covers only the members that are marked as within it. On 36 measured adiabatic electron affinities of transition metals' compounds (mostly oxides and carbonyls, with only two halides), ωB97M-V is off by a mean of 0.20 eV (9.8%), which passes the limit of 12% that was set beforehand, as do its trends."], "members": [{"member": "ZrCp2Cl2", "ωB97M-V": 0.97, "PBE0-D3(BJ)": 0.92, "r²SCAN-D4": 0.95, "B2GP-PLYP-D3(BJ)": 0.81}, {"member": "ZrCpCl3", "ωB97M-V": 1.17, "PBE0-D3(BJ)": 1.1, "r²SCAN-D4": 1.09, "B2GP-PLYP-D3(BJ)": 1.0}, {"member": "ZrCl4", "ωB97M-V": 1.69, "PBE0-D3(BJ)": 1.58, "r²SCAN-D4": 1.51, "B2GP-PLYP-D3(BJ)": 1.53, "CCSD(T)": 1.57}], "agreement": {"margin": 0.05, "all methods": {"on_each_member's_sign": {"agree": 3, "disagree": 0}, "on_each_pair's_order": {"agree": 3, "disagree": 0}}, "PBE0-D3(BJ) against ωB97M-V": {"on_each_member's_sign": {"agree": 3, "disagree": 0}, "on_each_pair's_order": {"agree": 3, "disagree": 0}, "mean_difference": -0.0767, "mean_absolute_difference_as_percent_of_the_mean_size": 6.0, "mean_absolute_difference_in_changes_between_members_as_percent_of_their_mean_size": 8.3}, "r²SCAN-D4 against ωB97M-V": {"on_each_member's_sign": {"agree": 3, "disagree": 0}, "on_each_pair's_order": {"agree": 3, "disagree": 0}, "mean_difference": -0.0933, "mean_absolute_difference_as_percent_of_the_mean_size": 7.3, "mean_absolute_difference_in_changes_between_members_as_percent_of_their_mean_size": 22.2}, "B2GP-PLYP-D3(BJ) against ωB97M-V": {"on_each_member's_sign": {"agree": 3, "disagree": 0}, "on_each_pair's_order": {"agree": 3, "disagree": 0}, "mean_difference": -0.163, "mean_absolute_difference_as_percent_of_the_mean_size": 12.8, "mean_absolute_difference_in_changes_between_members_as_percent_of_their_mean_size": 1.4}}}, {"quantity": "the peak of the total cross section for ionisation by electrons, in Å²", "methods_and_checks": ["The binary-encounter-Bethe (BEB) model, on PySCF's Hartree–Fock orbitals with its threshold moved to DFT's ionisation energy, or on G₀W₀'s levels from ωB97X-D3(BJ). Both have core potentials beyond Ne. On 1 measured peak cross section of a transition metal's compound, BEB on Hartree–Fock's levels is off by 0.30 Å² (2.0%), but that is too few to judge."], "members": [{"member": "ZrCp2Cl2", "BEB on Hartree–Fock's levels": 30.7, "BEB on G₀W₀'s levels": 35.5}, {"member": "ZrCpCl3", "BEB on Hartree–Fock's levels": 22.6, "BEB on G₀W₀'s levels": 25.9}, {"member": "ZrCl4", "BEB on Hartree–Fock's levels": 15.4, "BEB on G₀W₀'s levels": 17.3}], "agreement": {"BEB on G₀W₀'s levels against BEB on Hartree–Fock's levels": {"on_each_member's_sign": {"agree": 3, "disagree": 0}, "on_each_pair's_order": {"agree": 3, "disagree": 0}, "mean_difference": 3.33, "mean_absolute_difference_as_percent_of_the_mean_size": 14.6, "mean_absolute_difference_in_changes_between_members_as_percent_of_their_mean_size": 19.0}}}, {"quantity": "the mean static electronic polarisability, in Å³", "methods_and_checks": ["ωB97M-V without its VV10 term, in PySCF, with all electrons in x2c-TZVPPall and diffuse functions. The polarisability is the electronic part alone, from the dipole in small static fields. The check that follows covers only the members that are marked as within it. On 16 measured polarisabilities (of hydrides, halides, three metallocenes and OsO4), ωB97M-V is off by a mean of 0.31 Å³ (3.6%), which passes the limit of 6% that was set beforehand, as do its trends."], "members": [{"member": "ZrCp2Cl2", "ωB97M-V": 24.8}, {"member": "ZrCpCl3", "ωB97M-V": 19.5}, {"member": "ZrCl4", "ωB97M-V": 14.3}]}]}